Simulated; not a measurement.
{"formula": "CaCo2Si2", "space_group": "P4/nmm", "property": "band gap", "method": {"name": "HSE06, without phonons or spin–orbit coupling", "program": "dft", "known_error": "In our tests HSE06 closed several narrow gaps, of up to 0.3 eV, and an optical one of 0.75 eV. A zero can also be false where the real crystal has a lower symmetry."}, "notes": ["The remaining notes are on the crystal's structure and ground state.", "r²SCAN puts the magnetic metals Cr, Fe and Co too low in energy beside many of their compounds, so one that has been made can seem unstable, most of all where that element is among its competing phases."], "caution": "The crystal's structure or ground state is in some doubt; see the notes after the results.", "structure": {"origin_choice": 2, "cell": {"a": 3.887, "c": 9.659}, "sites": [["Ca", "2c", 0.25, 0.25, 0.2498], ["Co", "2a", 0.75, 0.25, 0], ["Co", "2c", 0.25, 0.25, 0.6286], ["Si", "2b", 0.75, 0.25, 0.5], ["Si", "2c", 0.25, 0.25, 0.8785]], "relaxed_in": "r²SCAN", "starting_structure": "a calculated one from the Alexandria database"}, "values": {"band_gap_eV": 0.0}, "ground_state": {"method": "r²SCAN", "program": "dft", "energy_above_hull_meV_per_atom": 99, "band_gap_eV": 0.0, "magnetic_order": "none"}, "notes_on_the_results": {"notes": ["The remaining notes are on the crystal's structure and ground state.", "The crystal lies 99 meV per atom above another structure of this formula, one from the Materials Project in space group I4/mmm."]}, "run_times": {"this_property": ["HSE06 single point with band energies (10 atoms, 147 k-points, bands at 10 k-points): 37 s on 16 vCPUs (Intel Xeon)."]}}